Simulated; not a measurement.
{"formula": "Pb2NbO2(SeO3)2Cl", "space_group": "P2_1", "property": "relaxed structure and ground state", "method": {"name": "r²SCANh", "program": "dft", "in_general": "The crystal is relaxed with density functional theory in a plane-wave PAW code, using r²SCANh, a hybrid of r²SCAN with a tenth of exact exchange, with spin. DFT starts from a learned potential's guess (PET-MAD or PET-OMat) where that lies near the starting structure, and from the starting structure too where the guess goes far. A few collinear magnetic orders are tried wherever a moment survives, and the relaxation keeps the starting symmetry unless such an order lowers it. All this is at 0 K, for perfectly ordered crystals, without zero-point energy, spin–orbit coupling, a Hubbard U or long-range dispersion forces. Here r²SCAN relaxes each crystal first and searches its magnetic orders. r²SCANh then relaxes it again on a coarser k-mesh, and its energy is corrected to the usual mesh by the change that r²SCAN shows between the two. That leaves an error of about 2 meV per atom in an insulator, and up to 20 in a metal. Where both functionals give a crystal no moments and a gap of over 0.15 eV, and r²SCAN shows that the coarser mesh displaces its structure, that is corrected in the same way.", "caveats": ["Spin–orbit coupling, which is left out, may narrow this gap. In our tests on 186 insulators with lead, pooled over methods from PBE and r²SCAN to hybrids and G₀W₀, it took 0.3 eV off the gap in the median, and up to 1.4."]}, "values": {"volume_Å3_per_atom": 16.71, "density_g_per_cm3": 5.88, "formation_energy_eV_per_atom": -1.565, "band_gap_eV": 3.51, "least_direct_gap_eV": 3.64, "magnetic_order": "none"}, "structure": {"cell": {"a": 8.659, "b": 5.418, "c": 10.787, "beta": 112.42}, "sites": [["Pb", "2a", 0.1839, 0, 0.2017], ["Pb", "2a", 0.3132, 0.4499, 0.5209], ["Nb", "2a", 0.3422, 0.4422, 0.9296], ["Se", "2a", 0.1135, 0.9441, 0.7925], ["Se", "2a", 0.4827, 0.4423, 0.2713], ["Cl", "2a", 0.1428, 0.928, 0.4514], ["O", "2a", 0.0918, 0.3971, 0.2646], ["O", "2a", 0.1278, 0.2126, 0.8807], ["O", "2a", 0.1756, 0.7299, 0.9207], ["O", "2a", 0.3191, 0.3808, 0.1266], ["O", "2a", 0.3292, 0.4984, 0.7647], ["O", "2a", 0.4212, 0.6926, 0.3343], ["O", "2a", 0.4383, 0.2173, 0.3659], ["O", "2a", 0.4705, 0.1387, 0.9649]], "relaxed_in": "r²SCANh", "starting_structure": "a measured one from the Crystallography Open Database", "before_relaxation": {"space_group": "P2_1", "cell": {"a": 8.511, "b": 5.415, "c": 10.73, "beta": 111.75}, "sites": [["Pb", "2a", 0.1832, 0, 0.1984], ["Pb", "2a", 0.3039, 0.458, 0.5168], ["Nb", "2a", 0.341, 0.4547, 0.9334], ["Se", "2a", 0.1165, 0.9561, 0.7982], ["Se", "2a", 0.4852, 0.449, 0.2735], ["Cl", "2a", 0.1339, 0.9346, 0.4528], ["O", "2a", 0.0914, 0.4043, 0.267], ["O", "2a", 0.1236, 0.2253, 0.8846], ["O", "2a", 0.174, 0.7423, 0.9293], ["O", "2a", 0.3194, 0.3875, 0.1291], ["O", "2a", 0.3281, 0.5164, 0.7678], ["O", "2a", 0.4209, 0.701, 0.3358], ["O", "2a", 0.44, 0.2256, 0.3682], ["O", "2a", 0.4679, 0.1475, 0.9633]]}}, "measured": ["Measured at an unlisted temperature: a = 8.511 Å, b = 5.415 Å, c = 10.730 Å and β = 111.75° (Cao et al., Chemical Communications, 2013; COD 7109946). The relaxed volume is 1.9% larger. In the measured cell, the relaxed fractional coordinates put every atom within 0.10 Å of its measured place."], "notes_on_the_results": {"notes": ["Relaxed Pb₂NbO₂(SeO₃)₂Cl: space group P2_1, 28 atoms in the primitive cell, 16.71 Å³ per atom, 5.88 g/cm³", "Neighbours: Pb1 has 5 O at 2.48 to 2.94 Å and 1 Cl at 2.88 Å [1 more O at 3.14 Å]. Pb2 has 6 O at 2.49 to 2.84 Å and 2 Cl at 2.93 and 3.15 Å. Nb has 6 O at 1.77 to 2.23 Å [NbO₆ octahedron, uneven bonds, angles 76 to 103°]. Se1 and Se2 have 3 O at 1.66 to 1.73 Å [SeO₃ trigonal pyramid]. Cl has 3 Pb (1 at 2.88, 1 at 2.93 and 1 at 3.15 Å). O1 has 1 Se at 1.66 Å and 2 Pb at 2.48 and 2.71 Å. O2 and O4 have 1 Se at 1.69 to 1.72 Å, 1 Nb at 2.13 to 2.23 Å (Se–O–Nb 120°) and 1 Pb at 2.65 to 2.94 Å. O3 has 1 Se at 1.73 Å and 1 Nb at 2.10 Å (Se–O–Nb 122°). O5 has 1 Nb at 1.77 Å and 1 Pb at 2.59 Å (Nb–O–Pb 164°). O6 and O7 have 1 Se at 1.69 to 1.72 Å and 3 Pb at 2.49 to 2.84 Å. O8 has 2 Nb at 1.91 and 1.94 Å (152° apart). The shortest Pb–Se distance is 3.39 Å and Nb–Nb 3.73 Å.", "Formation energy: −1.565 eV per atom, from fcc Pb (space group Fm-3m), bcc Nb (space group Im-3m), trigonal Se (space group P3_121), Cl₂ molecules and O₂ molecules.", "Magnetism: no moments.", "r²SCAN had relaxed the crystal to 16.77 Å³ per atom.", "Band gap (r²SCANh): 3.51 eV, indirect, from a point near k = (0, 0.38, 0.5) to Γ. The least direct gap is 3.64 eV, at the zone-boundary point k = (0, 0, 0.5). Spin–orbit coupling, which is left out, may narrow this gap. In our tests on 186 insulators with lead, pooled over methods from PBE and r²SCAN to hybrids and G₀W₀, it took 0.3 eV off the gap in the median, and up to 1.4. On this structure r²SCAN's gap is 2.79 eV, and its least direct gap is 2.90 eV. Here k is in the reciprocal axes of the conventional cell."]}, "run_times": {"this_calculation": ["The learned potential PET-MAD, first guess at the structure, which DFT may not use (28 atoms): 14 s on 4 vCPUs (AMD EPYC).", "r²SCAN single point, 2 runs (28 atoms): 30 s (24 k-points, spin-polarised) and 32 s (96 k-points) on 16 vCPUs.", "r²SCAN single point (28 atoms, 12 k-points): 9 s on 4 vCPUs (AMD EPYC).", "r²SCAN relaxation, 3 runs (28 atoms): from 16 s (24 k-points, 6 steps) to 38 s (96 k-points, 2 steps) on 16 vCPUs, summing to 91 s.", "r²SCANh relaxation (28 atoms, 12 k-points, 9 steps): 2.4 min on 16 vCPUs (AMD EPYC).", "r²SCAN single point with band energies, 2 runs (28 atoms, 24 k-points): 25 s (bands at 20 k-points) and 28 s (bands at 58 k-points) on 16 vCPUs (Intel Xeon).", "r²SCANh single point with band energies (28 atoms, 30 k-points, bands at 2 k-points): 73 s on 32 vCPUs (AMD EPYC).", "Together these used 2.2 vCPU-hours."]}}